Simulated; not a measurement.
{"formula": "BaZnB2O5", "space_group": "C2", "property": "lattice thermal conductivity", "of": {"temperature_K": 300}, "method": {"name": "the phonons' Boltzmann equation with three-phonon, four-phonon and isotope scattering, and wave-like tunnelling between branches, on forces from r²SCAN", "program": "The DFT code, phono3py 4.13 and FourPhonon 1.3, with our own scripts for the force constants", "known_error": "In our test of r²SCAN near 300 K on 44 crystals that are bonded in three dimensions, it lay typically 13% above single crystals' measured values and 50% above polycrystals', and one in ten was off by a factor of 2."}, "notes": ["The crystal is taken as perfectly ordered, and any mixing of its elements on one kind of site, as in a solid solution, would usually lower the conductivity, and greatly if their masses differ widely.", "The conductivity is a mean over directions, for the perfect lattice as it is at 0 K, whether or not that survives to this temperature.", "The force constants were fitted to the forces in 158 randomly displaced supercells, with Born charges found by perturbation theory with r²SCAN.", "The strongest bonds set the cubic forces' share, which says little of a loosely held atom.", "The carriers' medians are weighted by the heat that each mode carries, and that of the free path needn't be the product of the other two. These medians follow whichever modes still carry the heat, so more scattering can raise them.", "The carriers' speed along a direction is only its part that way, and the figures that name no direction are of the mean.", "Branches are counted from the lowest at each wavevector.", "The phonons' mesh has 1,170 wavevectors, and a listed mode's share of the heat is that of all its equivalent wavevectors together. The modes nearest Γ also stand for the longer waves that the mesh misses, so their shares, and those of the lowest frequencies, depend on the mesh. The four-phonon rates are sampled at random, so the lifetime and share of a mode that is scattered mostly that way can be far off.", "Tunnelling between branches is in the conductivity, and is left out of the shares of the heat and of the medians.", "An element's sites are numbered in the order in which the structure lists them.", "Wavevectors q are in the reciprocal axes of the conventional cell.", "The remaining notes are on the crystal's structure and ground state.", "The gap in r²SCAN is typically 20 to 30% too narrow, by our tests."], "values": {"conductivity_W_per_m_K": 3.0, "conductivity_by_axis_W_per_m_K": {"a": 4.3, "b": 2.6, "c": 2.2}, "principal_conductivities_W_per_m_K": [1.9, 2.6, 4.4], "isotopically_pure_conductivity_W_per_m_K": 3.0, "conductivity_in_100_nm_grains_W_per_m_K": 2.2, "conductivity_by_axis_within_one_100_nm_grain_W_per_m_K": {"a": 3.1, "b": 2.0, "c": 1.5}, "frequency_below_which_heat_is_carried_in_100_nm_grains_cm-1": {"50%": 50, "90%": 127}, "percent_of_heat_by_the_lowest_three_branches_in_100_nm_grains": 83, "lattice_thermal_diffusivity_mm2_per_s": 1.5, "isochoric_heat_capacity_MJ_per_m3_K": 2.05, "heat_carriers": {"median_free_path_nm": 25, "median_speed_km_per_s": 2.7, "median_lifetime_ps": 7.4, "percent_of_heat_capacity_that_carries_half_the_heat": 0.8}, "heat_carriers_along_the_best_direction": {"median_speed_km_per_s": 2.5, "median_lifetime_ps": 7.1, "percent_of_heat_capacity_that_carries_half_the_heat": 0.52}, "heat_carriers_along_the_worst_direction": {"median_speed_km_per_s": 1.7, "median_lifetime_ps": 8.3, "percent_of_heat_capacity_that_carries_half_the_heat": 0.44}, "frequency_below_which_heat_is_carried_cm-1": {"50%": 45, "90%": 107}, "percent_of_heat_by_frequency_cm-1": {"0 to 20": 15, "20 to 40": 26, "40 to 60": 30, "60 to 80": 11, "80 to 100": 6, "100 to 120": 4, "120 to 140": 2, "140 to 160": 1, "160 to 180": 1, "over 180": 5}, "percent_of_heat_by_branch": {"1": 32, "2": 29, "3": 26, "4": 3, "5": 3, "6": 1, "7 to 27": 6}, "modes_that_carry_the_most_heat": [{"branch": 2, "at": "q = (0, 0, 1/13)", "equivalent_wavevectors": 2, "frequency_cm-1": 16, "speed_km_per_s": 4.0, "lifetime_ps": 56, "percent_of_heat": 3.3}, {"branch": 3, "at": "q = (1/9, 0, 0)", "equivalent_wavevectors": 2, "frequency_cm-1": 30, "speed_km_per_s": 5.2, "lifetime_ps": 30, "percent_of_heat": 2.9}, {"branch": 1, "at": "q = (1/9, 0, 1/13)", "equivalent_wavevectors": 2, "frequency_cm-1": 5, "speed_km_per_s": 7.1, "lifetime_ps": 19, "percent_of_heat": 2.9}, {"branch": 3, "at": "q = (0, 0, 1/13)", "equivalent_wavevectors": 2, "frequency_cm-1": 23, "speed_km_per_s": 3.6, "lifetime_ps": 50, "percent_of_heat": 2.4}, {"branch": 3, "at": "q = (0, 1/5, 0)", "equivalent_wavevectors": 2, "frequency_cm-1": 45, "speed_km_per_s": 5.7, "lifetime_ps": 13, "percent_of_heat": 2.0}, {"branch": 3, "at": "q = (0, 1/5, 1/13)", "equivalent_wavevectors": 4, "frequency_cm-1": 46, "speed_km_per_s": 5.3, "lifetime_ps": 9.8, "percent_of_heat": 2.0}, {"branch": 2, "at": "q = (1/9, 1/5, 0)", "equivalent_wavevectors": 4, "frequency_cm-1": 31, "speed_km_per_s": 3.7, "lifetime_ps": 20, "percent_of_heat": 1.9}, {"branch": 2, "at": "q = (1/9, 0, 0)", "equivalent_wavevectors": 2, "frequency_cm-1": 15, "speed_km_per_s": 2.8, "lifetime_ps": 71, "percent_of_heat": 1.9}], "heat_capacity_weighted_anharmonic_linewidth_percent_of_frequency": 3.8, "cubic_forces_at_classical_thermal_displacements_percent_of_harmonic": 14, "four_phonon_percent_of_heat_carrying_phonons_scattering": 19, "tunnelling_percent_of_conductivity": 7}, "structure": {"cell": {"a": 6.281, "b": 9.171, "c": 4.164, "beta": 99}, "sites": [["Ba", "2a", 0, 0, 0], ["Zn", "2b", 0, 0.4027, 0.5], ["B", "4c", 0.1725, 0.6915, 0.3748], ["O", "2b", 0, 0.7593, 0.5], ["O", "4c", 0.1999, 0.2776, 0.7821], ["O", "4c", 0.2122, 0.5465, 0.4103]], "relaxed_in": "r²SCAN", "starting_structure": "a calculated one, made by putting other elements into a structure from the Materials Project or the Crystallography Open Database and relaxing it with the learned potential PET-OMat"}, "ground_state": {"method": "r²SCAN", "program": "dft", "energy_above_hull_meV_per_atom": 9, "magnetic_order": "none"}, "notes_on_the_results": {"notes": ["The direction of the lowest principal value lies 12° from the normal to a and b.", "The conductivity would be 26% higher without four-phonon scattering, and 1% lower in the relaxation-time approximation.", "Our own correction for the longest sound waves, which phono3py's mesh samples poorly, gives 13% of the conductivity.", "The grains' walls are taken to scatter every phonon. The conductivity in grains includes 0.22 W/(m K) of tunnelling, which was calculated again with the walls' scattering added to the modes' widths. The values by axis within one grain include tunnelling.", "Tunnelling isn't calculated again for the mean values without four-phonon scattering and with one isotope of each element, but is held at 0.22 W/(m K).", "By the fitted force constants, the lowest optical mode at Γ is 102 cm⁻¹, moving the atoms mostly along b, with 52% of its kinetic energy on Ba, 28% on Zn and 16% on O; and the lowest mode of the waves that double the cell, at q = (1/2, 1/2, 1/2), is 27 cm⁻¹, with 38% of its kinetic energy on Zn, 38% on Ba and 20% on O (10% on O2). Under 40 cm⁻¹ the fit can be off by tens of cm⁻¹, and can hide a weak instability. A mode can be low because its atoms are heavy, so these shares needn't show which atom is held most loosely.", "A separate calculation of its harmonic spectrum, by frozen waves, found no imaginary mode at its own wavevectors."]}, "run_times": {"this_property": ["Drawing of randomly displaced supercells: 1 s on 4 vCPUs (AMD EPYC).", "r²SCAN single point, 152 runs: from 7 s (27 atoms, 2×2×2 k-mesh) to 26 s (45 atoms, 2×2×2 k-mesh) on 4 vCPUs, summing to 35 min.", "r²SCAN single point, 10 runs (45 atoms, 12 k-points): 7 to 12 s each on 16 vCPUs (AMD EPYC), summing to 92 s.", "r²SCAN DFPT permittivity and Born charges with their ground state (9 atoms, 80 k-points, further k-points of its own for the field's response): 18 s on 4 vCPUs (Intel Xeon 6975P-C).", "phono3py and FourPhonon, phonon Boltzmann transport with three-phonon scattering and randomly sampled four-phonon processes, after a fit of force constants to given forces (9 atoms, 1,170 three-phonon q-points): 10 min on 16 vCPUs (Intel Xeon).", "Together these used 5.4 vCPU-hours."]}}